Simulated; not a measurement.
{"formula": "BaSrZnF6", "space_group": "P-31c", "property": "lattice thermal conductivity", "of": {"temperature_K": 300}, "method": {"name": "harmonic phonons by finite displacements in r²SCAN", "program": "Our DFT code for the forces and phonopy 4.13 for the interpolation, with our own scripts for the force constants and sums", "known_error": "In our tests of r²SCAN, 11 of 136 crystals with a measured structure had an imaginary mode, and in 7 crystals whose lowest mode was at 20i to 73i cm⁻¹, VASP's lay within 9 cm⁻¹ of it."}, "notes": ["The remaining notes are on the crystal's structure and ground state.", "The gap of a halide in r²SCAN is typically 25 to 35% too narrow, by our tests."], "caution": "Some of these results are doubtful; see the notes after them.", "structure": {"cell": {"a": 5.899, "c": 10.711}, "sites": [["Ba", "2b", 0, 0, 0], ["Sr", "2c", "1/3", "2/3", 0.25], ["Zn", "2d", "2/3", "1/3", 0.25], ["F", "12i", 0.0457, 0.3807, 0.6427]], "relaxed_in": "r²SCAN", "starting_structure": "a calculated one from the Alexandria database"}, "values": {"conductivity_W_per_m_K": null}, "ground_state": {"method": "r²SCAN", "program": "our DFT code", "energy_above_hull_meV_per_atom": 111, "magnetic_order": "none"}, "notes_on_the_results": {"notes": ["No conductivity was calculated, since the Boltzmann equation needs every phonon to be real.", "There are imaginary modes at 2 of the 4 wavevectors that were calculated. The lowest calculated mode is 36i cm⁻¹ at Γ. It has 66% of its kinetic energy on F, 14% on Ba and 11% on Sr. F moves furthest. So the crystal would distort at 0 K, unless zero-point motion prevents it. Heat can make such a structure stable, which harmonic phonons can't show."]}, "run_times": {"this_property": ["Our DFT code, r²SCAN single point (18 atoms, 4×4×4 k-mesh): 22 s on 4 vCPUs (Intel Xeon).", "Our DFT code, r²SCAN single point, 47 runs: from 6 s (18 atoms, 4×4×4 k-mesh) to 54 s (36 atoms, 32 k-points) on 16 vCPUs, summing to 21 min.", "Our DFT code, r²SCAN DFPT permittivity and Born charges with their ground state (18 atoms, 48 k-points, further k-points of its own for the field's response): 15 s on 16 vCPUs (Intel Xeon).", "phonopy, phonon spectrum and thermal properties from given force constants (18 atoms): 4 s on 4 vCPUs (AMD EPYC).", "phonopy, phonon density of states from given force constants (18 atoms): 4 s on 4 vCPUs (AMD EPYC).", "Together these used 5.8 vCPU-hours."]}}